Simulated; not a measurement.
{"formula": "C5H3NI2", "space_group": "Fmm2", "property": "effective masses", "method": {"name": "r²SCAN+rVV10 without spin–orbit coupling or phonons, as the bare bands' conductivity masses, averaged over each edge's carriers at 300 K", "program": "The DFT code and BoltzTraP2 26.3.1", "known_error": "We have no test on crystals of molecules, whose masses depend strongly on the functional, and whose real carriers often hop as small polarons."}, "notes": ["A carrier's mass is the harmonic mean over directions.", "The distance to the next band is the least at one k-point, among the states within 0.1 eV of the edge.", "Spin–orbit coupling on its heavy atoms can change the masses markedly.", "Coordinates of k are in the reciprocal axes of the conventional cell.", "The remaining notes are on the crystal's structure and ground state.", "In a crystal of molecules, the gap in r²SCAN+rVV10 was typically 35 to 45% narrower than by G₀W₀ in our tests."], "values": {"electron_mass_mₑ": 0.92, "electron_masses_by_direction_mₑ": {"along b": 0.59, "along c": 0.8, "along a": 3.0}, "electron_density_of_states_mass_mₑ": 1.1, "effective_density_of_conduction_states_at_300_K_per_cm3": 2.7e+19, "conduction_bottom_at": "zone-boundary point k = (1, 1, 0)", "distance_to_the_next_conduction_band_eV": 0.38, "hole_mass_mₑ": 1.0, "hole_masses_by_direction_mₑ": {"along b": 0.48, "along a": 1.7, "along c": 5.8}, "hole_density_of_states_mass_mₑ": 1.7, "effective_density_of_valence_states_at_300_K_per_cm3": 5.3e+19, "valence_top_at": "zone-boundary point k = (1, 0, 0)", "distance_to_the_next_valence_band_eV": 0.85}, "structure": {"cell": {"a": 6.649, "b": 17.026, "c": 6.143}, "sites": [["C", "4a", 0, 0, 0], ["C", "8c", 0, 0.0663, 0.3392], ["C", "8c", 0, 0.0706, 0.1137], ["H", "4a", 0, 0, 0.8228], ["H", "8c", 0, 0.1264, 0.0297], ["N", "4a", 0, 0, 0.4509], ["I", "8c", 0, 0.1711, 0.5244]], "relaxed_in": "r²SCAN+rVV10", "starting_structure": "a measured one from the Crystallography Open Database"}, "ground_state": {"method": "r²SCAN+rVV10", "program": "dft", "energy_above_hull_meV_per_atom": 356, "magnetic_order": "none"}, "run_times": {"this_property": ["r²SCAN+rVV10 single point with band energies (11 atoms, 75 k-points, bands at 65 k-points): 23 s on 4 vCPUs (Intel Xeon).", "r²SCAN+rVV10 single point with band energies, 5 runs (11 atoms, 75 k-points): from 9 s (bands at 72 k-points) to 22 s (bands at 287 k-points) on 16 vCPUs (Intel Xeon), summing to 72 s.", "BoltzTraP2, band interpolation and Boltzmann transport (11 atoms, 3 bands, 634 irreducible k-points): 25 s on 4 vCPUs (AMD EPYC).", "Together these used 22 vCPU-minutes."]}}